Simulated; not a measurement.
{"formula": "Hf4C2BiAs", "space_group": "P-6m2", "property": "Bader charges", "method": {"name": "r²SCAN, with Bader's analysis of the density", "program": "our DFT code", "known_error": "In our tests on over 100 crystals, our DFT code's and VASP's mean charges of an element differed by 0.01 e in the median, and by about 0.3 e at most, in perchlorates, where our DFT code's match a calculation with all the electrons."}, "notes": ["Sites are numbered by element in the order of the structure's list, and are given only where an element's atoms differ by 0.05 e or more.", "A Bader charge is not an oxidation state: in a salt it's usually smaller, and in an alloy it also counts how the atoms share the space.", "Our own script averages the atoms' charges, and gives any maximum of the density on a bond between two like atoms of a non-metal or metalloid to those atoms.", "Electrons between the atoms, as in an electride, count as an atom's unless the density has a maximum there.", "The values leave out spin–orbit coupling."], "structure": {"cell": {"a": 3.427, "c": 13.355}, "sites": [["Hf", "2g", 0, 0, 0.3603], ["Hf", "2h", "1/3", "2/3", 0.1806], ["C", "2i", "2/3", "1/3", 0.2677], ["Bi", "1a", 0, 0, 0], ["As", "1d", "1/3", "2/3", 0.5]], "relaxed_in": "r²SCAN", "starting_structure": "a calculated one from the Open Quantum Materials Database"}, "values": {"mean_charges_e": {"Hf": 1.74, "C": -2.27, "Bi": -0.93, "As": -1.47}, "charges_of_unlike_sites_e": {"Hf1": 1.83, "Hf2": 1.64}, "mean_basin_volumes_Å3": {"Hf": 13.3, "C": 14.9, "Bi": 29.7, "As": 22.9}}, "ground_state": {"method": "r²SCAN", "program": "our DFT code", "energy_above_hull_meV_per_atom": 50, "magnetic_order": "none"}, "run_times": {"this_property": ["Our DFT code, r²SCAN single point with Bader charges (8 atoms, 900 k-points): 40 s on 4 vCPUs (AMD EPYC)."]}}